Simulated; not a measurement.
{"reaction": "GaMe2(GeH3) → GaMe2 + GeH3", "what": "Loss of GeH3 from (germyl)dimethylgallium as a radical, in the gas", "ligands": {"Me": "methyl", "GeH3": "germyl"}, "about": "Each species is calculated as one uncharged molecule in vacuum, in its lowest form found, whatever its form in a real solid, liquid or vapour. Molecules are chosen to fill series, and some have never been made.", "series": ["Loss of GeH3 from MMe2(GeH3) as a radical, in the gas", "Loss of X from GaMe2X as a radical, in the gas"], "method": {"program": "The DFT code, in Gaussian basis sets, with all electrons and scalar relativity (X2C).", "structures": "Shapes, conformers and spins were searched with the learned potential OrbMol-v2. The lowest few of each spin were then relaxed in PBE0-D3(BJ), which also gave the harmonic vibrations. That used x2c-TZVPPall on C and H, and the energies' basis on other atoms.", "energies": "Single points on those structures, each with a search for lower electronic states, in x2c-TZVPPall (quadruple zeta from K on) with added diffuse functions, and with no counterpoise correction. Open shells are unrestricted, and so is a singlet where that lowers it. Each species has the spin that is lowest in ωB97M-V, which is the main method. ωB97M(2) is a double hybrid.", "CCSD(T)": "On restricted Hartree–Fock orbitals, in x2c-TZVPPall, plus MP2's change on going to x2c-QZVPPall with added diffuse functions. Hf to Hg instead have cc-pwCVTZ-PP and cc-pwCVQZ-PP, with core potentials. The valence is correlated, with any shells just under it, and the rest is frozen. It isn't extrapolated to a complete basis.", "thermal_terms": "An ideal gas at 1 bar, of rigid rotors with PBE0-D3(BJ)'s unscaled harmonic vibrations. The entropy of modes under about 100 cm⁻¹ is damped by Grimme's formula. Only one conformer counts, so entropies and free energies of floppy molecules are rough. All the methods share these terms, and the spin–orbit shift.", "charges_and_bond_orders": "Intrinsic charges and spin populations come from the DFT code's own form of intrinsic atomic orbitals, and bond orders are Wiberg–Mayer indices in similar orbitals.", "spin_orbit_coupling": "Only degenerate radicals' first-order lowering is counted, from their PBE0 orbitals, or for a free atom from the DFT code's built-in PBE atom."}, "check_against_measurements": "This reaction counts as unchecked, as the check had too few cases like it. On 36 measured main-group bond enthalpies (nearly all to H, halogens or alkyls, and none of them to Ga or In), ωB97M-V is off by a mean of 10 kJ/mol (3.1%), and passes the marks that were set beforehand.", "check_of_the_search": "Of 139 random reactions that were searched again, with 2.5 times the effort and other random starts, 0 of 263 species and 2 of 32 saddles came out over 4 kJ/mol lower. The largest fall in a barrier was 41 kJ/mol (13%). The reaction enthalpies moved by a mean of 0.1 kJ/mol (0.04%). That leaves out 1 whose repeat hadn't ended.", "products_less_reactants": {"enthalpy_at_298_K_kJ_per_mol": {"ωB97M-V": 275.1, "PBE0-D3(BJ)": 275.2, "r²SCAN-D4": 267.5, "ωB97M(2)": 284.0, "CCSD(T)": 287.4}, "agreement": "The 5 values agree on its sign. They span 20 kJ/mol, or 7% of ωB97M-V's.", "its_parts_kJ_per_mol": {"ωB97M-V electronic energy": 284.3, "spin–orbit shift": 0.0, "PBE0-D3(BJ) zero-point energy": -10.4, "heating to 298 K": 1.1}, "PBE0-D3(BJ)_entropy_at_298_K_J_per_mol_K": 143, "ωB97M-V_Gibbs_energy_at_1_bar_kJ_per_mol": {"298 K": 232, "500 K": 202, "700 K": 172}, "D3(BJ)_dispersion's_part_of_PBE0's_value_kJ_per_mol": 6.1}, "the_broken_bond_in_PBE0-D3(BJ)": {"ligand": "GeH3", "distances_Å": {"Ga–Ge": 2.436}, "bond_order": 0.93, "relaxed_force_constant_N_per_m": 129, "ligand's_intrinsic_charge_e": -0.15, "ligand's_Bader_charge_e": -0.24, "electronic_energy_to_part_the_unrelaxed_fragments_kJ_per_mol": 289, "their_relaxation_afterwards_kJ_per_mol": {"the rest": -1, "the ligand": -5}}, "ceilings_on_the_rate": {"method": "A rough ceiling, as no path was searched: the equilibrium constant, times the rate at which the two products would rejoin if every collision of hard spheres 5 Å across did so, and at most kT/h. A barrier to rejoining, a change of spin or the need to line up makes the real rate lower, perhaps by powers of ten. It's the forward rate alone, in the high-pressure limit, so a small molecule at a reactor's pressure can be far slower, and a surface far faster. The rates aren't checked against measurements, and an error of 10 kJ/mol changes one 8-fold at 300 °C. The methods share their entropies, whose error can be tenfold too, and isn't in the spread.", "200 °C": {"log10_of_the_rate_per_s": {"ωB97M-V": -13.0, "PBE0-D3(BJ)": -13.0, "r²SCAN-D4": -12.1, "ωB97M(2)": -13.9, "CCSD(T)": -14.3}, "spread_across_methods_in_powers_of_ten": 2.2, "in_ωB97M-V": {"set_by": "the products' parting", "ΔH_kJ_per_mol": 273, "log10_of_the_prefactor_of_exp(−ΔH/RT)_per_s": 17.2}}, "300 °C": {"log10_of_the_rate_per_s": {"ωB97M-V": -7.7, "PBE0-D3(BJ)": -7.7, "r²SCAN-D4": -7.0, "ωB97M(2)": -8.5, "CCSD(T)": -8.8}, "spread_across_methods_in_powers_of_ten": 1.8, "in_ωB97M-V": {"set_by": "the products' parting", "ΔH_kJ_per_mol": 272, "log10_of_the_prefactor_of_exp(−ΔH/RT)_per_s": 17.1}}, "400 °C": {"log10_of_the_rate_per_s": {"ωB97M-V": -4.0, "PBE0-D3(BJ)": -4.0, "r²SCAN-D4": -3.4, "ωB97M(2)": -4.6, "CCSD(T)": -4.9}, "spread_across_methods_in_powers_of_ten": 1.5, "in_ωB97M-V": {"set_by": "the products' parting", "ΔH_kJ_per_mol": 271, "log10_of_the_prefactor_of_exp(−ΔH/RT)_per_s": 17.1}}}, "species": [{"species": "GaMe2(GeH3)", "name": "(germyl)dimethylgallium", "formula": "C2H9GaGe", "spin": "singlet", "starts_relaxed": {"by the learned potential": 16, "by DFT, until clearly higher": 1}, "in_PBE0-D3(BJ)": {"bonds_to_the_centre": [{"ligand": "Me", "count": 2, "distances_Å": {"Ga–C": 1.962}, "bond_order": 0.9, "relaxed_force_constant_N_per_m": 226, "ligand's_intrinsic_charge_e": -0.29}, {"ligand": "GeH3", "count": 1, "distances_Å": {"Ga–Ge": 2.436}, "bond_order": 0.93, "relaxed_force_constant_N_per_m": 129, "ligand's_intrinsic_charge_e": -0.15}], "angles_degrees": {"C–Ga–C": [119], "C–Ga–Ge": [120]}, "centre's_charge_e": {"intrinsic": 0.73, "Bader": 1.07}, "dipole_moment_D": 1.43, "highest_filled_level_eV": -7.04, "orbital_gap_eV": 5.71, "zero_point_energy_kJ_per_mol": 246.1, "entropy_at_298_K_J_per_mol_K": 409, "strongest_harmonic_infrared_bands_[cm⁻¹,km/mol]": [[771, 270], [892, 66], [2099, 118], [2109, 134], [2117, 152]], "atoms_Å": "Ga 0.000 0.000 0.000; C 1.430 -1.181 0.641; H 2.144 -0.639 1.264; H 0.982 -1.963 1.262; H 1.962 -1.671 -0.175; C -0.658 1.438 1.162; H 0.156 2.138 1.374; H -1.490 1.992 0.730; H -0.975 1.019 2.121; Ge -0.970 -0.325 -2.211; H -2.505 -0.288 -2.189; H -0.538 0.797 -3.168; H -0.566 -1.643 -2.881"}}, {"species": "GaMe2", "name": "dimethylgallium", "formula": "C2H6Ga", "spin": "doublet", "⟨S²⟩_in_ωB97M-V": 0.752, "starts_relaxed": {"by the learned potential": 16, "by DFT, until clearly higher": 1}, "in_PBE0-D3(BJ)": {"bonds_to_the_centre": [{"ligand": "Me", "count": 2, "distances_Å": {"Ga–C": 1.987}, "bond_order": 0.91, "relaxed_force_constant_N_per_m": 194, "ligand's_intrinsic_charge_e": -0.29}], "angles_degrees": {"C–Ga–C": [119]}, "centre's_charge_e": {"intrinsic": 0.59, "Bader": 0.81}, "centre's_intrinsic_spin_population": 0.76, "dipole_moment_D": 0.6, "highest_filled_level_eV": -4.92, "orbital_gap_eV": 3.0, "zero_point_energy_kJ_per_mol": 183.1, "entropy_at_298_K_J_per_mol_K": 323, "strongest_harmonic_infrared_bands_[cm⁻¹,km/mol]": [[501, 15], [542, 47], [774, 46], [3034, 21], [3117, 23]], "atoms_Å": "Ga 0.000 0.000 0.000; C -1.288 1.513 0.033; H -2.284 1.221 0.361; H -0.901 2.288 0.702; H -1.352 1.936 -0.973; C 1.880 0.365 -0.533; H 2.501 -0.528 -0.547; H 2.306 1.087 0.170; H 1.880 0.819 -1.527"}}, {"species": "GeH3", "name": "germyl radical", "formula": "H3Ge", "smiles": "[GeH3]", "spin": "doublet", "⟨S²⟩_in_ωB97M-V": 0.751}], "run_times": ["search over shapes, conformers and spins, with the learned potential OrbMol-v2, 3 runs (4 to 13 atoms): 14 to 33 s each on 4 vCPUs (AMD EPYC).", "PBE0-D3(BJ) relaxations and vibrations, in the DFT code, 3 runs (4 to 13 atoms): 54 to 279 s each on 4 vCPUs (AMD EPYC).", "single points in four functionals, with PBE0's charges and bond orders, in the DFT code, 3 runs (4 to 13 atoms): 15 to 186 s each on 4 vCPUs (AMD EPYC).", "CCSD(T) in a triple-zeta basis, and MP2 in a quadruple-zeta one, in the DFT code (13 atoms): 60 s on 16 vCPUs (AMD EPYC).", "CCSD(T) in a triple-zeta basis, and MP2 in a quadruple-zeta one, in the DFT code (9 atoms): 42 s on 8 vCPUs (AMD EPYC).", "CCSD(T) in a triple-zeta basis, and MP2 in a quadruple-zeta one, in the DFT code (4 atoms): 16 s on 4 vCPUs (AMD EPYC).", "PBE0-D3(BJ) single points of the two unrelaxed fragments, in the DFT code (9 atoms): 10 s on 4 vCPUs (AMD EPYC)."]}